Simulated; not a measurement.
{"formula": "Sr2SnGeSe4", "space_group": "P2/m", "property": "electronic permittivity and Born charges", "method": {"name": "HSE06 perturbation theory, with the ions held, on the structure from r²SCAN+rVV10", "program": "dft", "known_error": "In our tests of HSE06 on 19 crystals without moments, the electronic permittivity was typically 2% from the measured one, and at worst 35% too low."}, "notes": ["The indices and the reflectance, at normal incidence, hold well below the gap and above the vibrations, and the polarisability is by Clausius and Mossotti's relation. A single permittivity is a mean over directions, and the single index and the reflectance follow from the mean electronic permittivity. The principal indices are listed lowest first, and the birefringence is their spread.", "Tensors have x along a and y in the plane of a and b, and a Born tensor is that of the atom at its site's listed position, with a row for each direction of the field. An element's sites are numbered in the structure's order.", "The values leave out spin–orbit coupling.", "The remaining notes are on the crystal's structure and ground state.", "The gap in r²SCAN+rVV10 is typically 20 to 30% too narrow, by our tests."], "caution": "Some of these results are doubtful; see the notes after them.", "structure": {"cell": {"a": 7.417, "b": 4.279, "c": 7.427, "beta": 109.4}, "sites": [["Sr", "1a", 0, 0, 0], ["Sr", "1e", 0.5, 0.5, 0], ["Sn", "1f", 0, 0.5, 0.5], ["Ge", "1g", 0.5, 0, 0.5], ["Se", "2m", 0.2542, 0, 0.7387], ["Se", "2n", 0.2633, 0.5, 0.267]], "relaxed_in": "r²SCAN+rVV10", "starting_structure": "a calculated one from the Alexandria database"}, "values": {"electronic_permittivity": 8.42, "refractive_index": 2.9, "principal_refractive_indices": [2.7, 2.997, 3.0], "birefringence": 0.301, "reflectance_below_the_gap": 0.238, "electronic_polarisability_Å3_per_formula_unit": 37.8, "electronic_permittivity_tensor": [[9.0, 0, 0], [0, 8.98, 0], [0, 0, 7.29]], "born_charges_e": [{"site": "Sr1", "mean": 2.64, "tensor": [[2.39, 0, 0.04], [0, 2.23, 0], [0.03, 0, 3.32]]}, {"site": "Sr2", "mean": 2.48, "tensor": [[2.0, 0, -0.04], [0, 2.16, 0], [-0.04, 0, 3.27]]}, {"site": "Sn", "mean": 3.85, "tensor": [[4.75, 0, 0.12], [0, 4.47, 0], [0.09, 0, 2.32]]}, {"site": "Ge", "mean": 3.94, "tensor": [[4.56, 0, -0.11], [0, 4.81, 0], [-0.09, 0, 2.46]]}, {"site": "Se1", "mean": -3.21, "tensor": [[-3.43, 0, 0.01], [0, -3.35, 0], [0.06, 0, -2.84]]}, {"site": "Se2", "mean": -3.25, "tensor": [[-3.42, 0, -0.01], [0, -3.48, 0], [-0.06, 0, -2.84]]}]}, "ground_state": {"method": "r²SCAN+rVV10", "program": "dft", "energy_above_hull_meV_per_atom": 126, "magnetic_order": "none"}, "notes_on_the_results": {"notes": ["Those differ slightly, which adds to the error of any difference between the runs, and can by itself fail a check.", "The field's first k-mesh was too coarse, so HSE06's response is from a finer one.", "Where the gap without exact exchange is narrow or closed, as it is here, HSE06's electronic permittivity can be far off.", "The structure's stability wasn't tested in HSE06. In r²SCAN+rVV10 a vibration at Γ is imaginary, at 66i cm⁻¹."]}, "run_times": {"this_property": ["HSE06 single point (8 atoms, 36 k-points): 20 s on 16 vCPUs (Intel Xeon).", "HSE06 DFPT permittivity and Born charges with their ground state (8 atoms, 36 k-points): 13 min on 16 vCPUs (Intel Xeon).", "r²SCAN DFPT permittivity and Born charges with their ground state (8 atoms, 36 k-points): 83 s on 16 vCPUs (Intel Xeon).", "r²SCAN DFPT permittivity and Born charges with their ground state (8 atoms, 120 k-points, 539-point k-mesh for the density and further k-points of its own for the field's response): 2.5 min on 16 vCPUs (Intel Xeon).", "HSE06 DFPT permittivity and Born charges with their ground state (8 atoms, 128 k-points, further k-points of its own for the field's response): 6.5 min on 32 vCPUs (Intel Xeon).", "Together these used 8.1 vCPU-hours."]}}